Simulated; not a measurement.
{"material": "P-62m Pd₂Si(10-10) on Fm-3m Co₂MnSn(111)", "family": "joints between two conductors", "design": {"substrate": "Co2MnSn", "film": "Pd2Si", "fit": 1}, "method": "One abrupt interface between two stoichiometric slabs in vacuum, at 0 K, with the film strained to the substrate. Indices are on the axes of each space group's standard setting. Each crystal was relaxed beforehand in r²SCAN+rVV10 in VASP. The learned potential PET-MAD ranked its faces and endings, and with D3 chose the arrangement, and but for magnetic metals and some other magnets set the film's thinning and inner displacements and each slab's far face, which DFT holds as they are. r²SCAN+rVV10 in our DFT code (PAW, 480 eV, dipole correction) relaxed up to 6 Å on each side of the interface, and the same atoms of each slab alone, for up to three pairs of endings. The values are those of the pair with the highest work of separation less the cost of its two cuts, which is the potential's less what the bare slabs gain in DFT.", "check_against_measurements": {"summary": "The works were compared with published values for 30 pairs. The 6 pairs of solid elements, whose values rest on estimated surface energies, were 0.27 J/m² off (root mean square), but the 24 of a metal on a carbide, nitride or boride, mostly measured as liquid drops and then raised by 28% (the median by which the solid metals' calculated surface energies exceed their liquids' measured surface tensions), were 1.3 J/m² too high on average, and their differences hardly beat predicting none (1.15 against 1.26 J/m²). The work functions of 41 faces, nearly all of elements, were 0.31 eV off, and 0.11 eV too low on average. Works between other compounds, and the distance, are unchecked. About a fifth of the library was added after this comparison: most of its magnets, ordered alloys and semimetals, every crystal of over 24 atoms, and those with Pr, Nd or a noble gas.", "properties": {"work of separation": {"bar": "missed, with an error in a change of 1.18 J/m², against a bar of 0.45 and 1.44 for predicting no change", "least_change_taken_as_resolved": "1.45 J/m²"}, "contact potential": {"bar": "missed, with an error in a change of 0.41 eV, against a bar of 0.30 and 0.82 for predicting no change", "least_change_taken_as_resolved": "0.45 eV"}}}, "warnings": ["r²SCAN often makes a magnetic metal's moments too large, as it may Co₂MnSn's.", "Nothing tests how far the two crystals would react in time, or whether this interface could be grown. Other faces, endings or oxygen contents can give very different values."], "substrate": {"formula": "Co2MnSn", "space_group": "Fm-3m", "lattice_lengths_A": [5.935, 5.935, 5.935], "face": "(111)", "cells_in_the_ending": 1, "outer_planes_before_relaxing": "Co, Mn at 0.9 Å, Co at 1.7 Å, Sn at 2.6 Å", "on_the_relaxed_bare_face": "each element's outermost atom lies at a depth of 0.0 Å for Co, 0.9 Å for Mn and 2.5 Å for Sn", "bare_work_function_eV": 4.12}, "film": {"formula": "Pd2Si", "space_group": "P-62m", "lattice_lengths_A": [6.466, 6.466, 3.492], "face": "(10-10)", "cells_in_the_ending": 1, "outer_planes_before_relaxing": "Pd, Si at 0.4 Å, Pd at 0.7 Å, Pd at 1.9 Å", "on_the_relaxed_bare_face": "each element's outermost atom lies at a depth of 0.0 Å for Pd and 0.4 Å for Si", "note": "The lattice lengths are the unstrained crystal's, and the bare levels the strained film's.", "bare_work_function_eV": 4.64}, "fit": "2 cells of Pd₂Si(10-10) on 3 of Co₂MnSn(111), with [1-213] along [1-21], in 45.8 Å² and 102 atoms; the film is strained by +4.1% and −2.6% in the plane and −0.6% along its normal", "values": {"work_of_separation_J_per_m2": 4.04, "shortest_distance_across_A": 2.29, "contact_potential_eV": 0.52}, "standard_errors": {}, "definitions": {"work_of_separation_J_per_m2": "The energy to part the interface into two relaxed slabs, with the film still strained.", "shortest_distance_across_A": "The shortest distance between an atom of the substrate and one of the film.", "contact_potential_eV": "The film's work function less the substrate's, on the bare faces that join."}, "search": ["the learned potential PET-MAD, with D3's dispersion, relaxed 48 placings of 6 pairs of endings, and has a work of separation of 4.53 J/m² for this one", "Co₂MnSn ends, before relaxing and in one cell of its face, in Co, Mn at 0.9 Å, Co at 1.7 Å, Sn at 2.6 Å", "Pd₂Si ends, before relaxing and in one cell of its face, in Pd, Si at 0.4 Å, Pd at 0.7 Å, Pd at 1.9 Å", "the potential has no spin, and was given Ni in place of Co and Cr in place of Mn", "in the search, magnetic Co₂MnSn kept its bulk's structure throughout"], "other_endings": ["in the same DFT with Pd₂Si ending in Pd, Si at 0.3 Å, Pd at 0.7 Å, Pd₂Si at 2.2 Å, which ranks 0.20 J/m² behind: contact potential +0.63 eV and work of separation 3.72 J/m², with a bare work function of 4.75 eV for Pd₂Si and Si–Co nearest across (its joined cell's furthest atom, of Si, moved 1.84 Å; less sure, for a rearranged joined cell, the start of a reaction or of mixing and an unsettled relaxation)", "in the same DFT with Pd₂Si ending in Pd₂Si, Pd at 1.5 Å, Si at 1.9 Å, Pd at 2.2 Å, which ranks 0.43 J/m² behind: contact potential +0.55 eV and work of separation 3.62 J/m², with a bare work function of 4.67 eV for Pd₂Si and Si–Co nearest across (its joined cell's furthest atom, of Pd, moved 1.66 Å; less sure, for a rearranged joined cell)"], "bonding": "shortest distance across 2.29 Å (Si–Co, the film's atom first); contacts within 1.17 times their covalent radii and 0.7 Å of both atoms' shortest: Si–Co 10.9 per nm² at 2.29–2.60 Å, Pd–Co 19.7 per nm² at 2.39–2.79 Å, Si–Mn 4.4 per nm² at 2.41–2.51 Å, Pd–Mn 10.9 per nm² at 2.48–3.08 Å", "magnetism": ["bulk Co₂MnSn is ferromagnetic, with 1.0 µB on Co and 3.4 µB on Mn and 5.2 µB for each formula unit, which came lowest from 10 collinear starts in VASP's r²SCAN before it was relaxed, by 96 meV for each magnetic atom; longer and non-collinear orders weren't tried, and the real crystal's may differ", "in our DFT code's spheres, which differ from VASP's, its magnetic atoms nearest the interface have 3.2 to 3.4 µB on Mn and 1.3 to 1.9 µB on Co, against 3.5 µB on Mn and 1.8 to 2.0 µB on Co at the bare face; inside the slab they have 3.4 µB on Mn and 1.0 µB on Co", "with spins started as in the bulk, the joined cell has 66.7 µB, and its parts 67.1"], "moments_of_the_structures_atoms_bohr_magnetons": [-0.08, 1.23, 3.46, 1.14, -0.06, 1.08, 3.4, 1.01, -0.06, 1.12, 3.42, 1.19, -0.05, 1.33, 3.42, 1.58, -0.08, 1.23, 3.46, 1.14, -0.06, 1.08, 3.39, 1.01, -0.05, 1.12, 3.44, 1.2, -0.05, 1.6, 3.46, 1.9, -0.08, 1.23, 3.45, 1.14, -0.05, 1.08, 3.4, 1.0, -0.06, 1.13, 3.35, 1.19, -0.06, 1.38, 3.2, 1.27, 0.0, 0.0, 0.0, 0.0, 0.0, 0.0, -0.0, 0.0, 0.0, -0.0, 0.0, 0.0, 0.0, 0.0, -0.0, 0.0, 0.0, -0.0, 0.0, 0.0, 0.0, -0.01, -0.01, -0.0, 0.07, -0.05, 0.12, 0.0, 0.0, -0.0, -0.0, 0.0, 0.0, -0.0, 0.0, 0.0, -0.0, 0.0, 0.0, 0.0, -0.0, -0.0, -0.0, -0.0, 0.0, 0.0, -0.0, -0.0, -0.0, -0.0, 0.0, 0.07, -0.06, 0.16], "structure": {"cell_A": [[0.0, 7.269, 0.0], [-6.295, -3.635, 0.0], [0.0, 0.0, 43.2]], "symbols": "Sn Co Mn Co Sn Co Mn Co Sn Co Mn Co Sn Co Mn Co Sn Co Mn Co Sn Co Mn Co Sn Co Mn Co Sn Co Mn Co Sn Co Mn Co Sn Co Mn Co Sn Co Mn Co Sn Co Mn Co Pd Pd Si Pd Si Pd Pd Si Pd Pd Pd Si Pd Si Pd Pd Si Pd Pd Pd Si Pd Si Pd Pd Si Pd Pd Pd Si Pd Si Pd Pd Si Pd Pd Pd Si Pd Si Pd Pd Si Pd Pd Pd Si Pd Si Pd Pd Si Pd", "substrate_atoms": 48, "positions_from_the_learned_potential_A": [[-2.1, 1.21, 7.04], [-4.2, 2.42, 7.9], [-4.2, 0.0, 8.75], [-2.1, 1.21, 9.61], [-4.2, 2.42, 10.47], [-4.2, 0.0, 11.32], [-2.1, 1.21, 12.18], [-4.2, 2.42, 13.04], [-4.2, 0.0, 13.89], [-2.1, 1.21, 14.75], [-4.2, 2.42, 15.61], [-4.2, 0.0, 16.46], [-2.1, 1.21, 17.32], [-4.2, 2.42, 18.18], [-4.2, 0.0, 19.03], [-2.1, 1.21, 19.89], [-4.2, -2.42, 7.04], [-6.3, -1.21, 7.9], [0.0, 0.0, 8.75], [-4.2, -2.42, 9.61], [-6.3, -1.21, 10.47], [0.0, 0.0, 11.32], [-4.2, -2.42, 12.18], [-6.3, -1.21, 13.04], [0.0, 0.0, 13.89], [-4.2, -2.42, 14.75], [0.0, 2.42, 15.61], [0.0, 0.0, 16.46], [-4.2, -2.42, 17.32], [0.0, 2.42, 18.18], [0.0, 0.0, 19.03], [-4.2, -2.42, 19.89], [-0.0, 4.85, 7.04], [-2.1, 6.06, 7.9], [-2.1, 3.63, 8.75], [-0.0, 4.85, 9.61], [-2.1, 6.06, 10.47], [-2.1, 3.63, 11.32], [-6.3, 1.21, 12.18], [-2.1, 6.06, 13.04], [-2.1, 3.63, 13.89], [-6.3, 1.21, 14.75], [-2.1, -1.21, 15.61], [-2.1, 3.63, 16.46], [-6.3, 1.21, 17.32], [-2.1, -1.21, 18.18], [-2.1, 3.63, 19.03], [-6.3, 1.21, 19.89], [-1.67, 0.68, 35.76], [-5.29, 3.33, 36.16], [-2.93, 2.87, 36.06], [-4.12, 1.3, 34.68], [-6.08, -2.58, 34.33], [-3.57, 3.98, 33.9], [-2.09, 1.41, 32.73], [-4.56, 2.07, 32.44], [-5.74, -3.16, 32.07], [-3.33, 3.56, 30.59], [-3.83, 0.79, 30.59], [-4.58, -1.54, 30.59], [-5.74, -3.16, 29.13], [-4.57, 2.08, 28.73], [-2.06, 1.38, 28.4], [-3.63, 4.1, 27.22], [-3.0, -0.64, 26.89], [-4.16, 1.38, 26.49], [-1.72, 0.78, 25.19], [-5.26, 3.54, 25.05], [-2.92, 2.86, 24.89], [-4.32, 1.32, 23.41], [-5.88, -2.42, 23.21], [-3.42, 4.06, 22.71], [-1.82, 1.16, 22.29], [-4.15, 1.55, 20.88], [-5.63, 3.38, 21.27], [-4.82, -1.13, 35.76], [-2.15, 5.14, 36.16], [-6.08, 1.06, 36.06], [-0.97, 3.11, 34.68], [-2.93, -0.76, 34.33], [-0.43, 5.8, 33.9], [-5.24, -0.4, 32.73], [-1.42, 3.89, 32.44], [-2.59, -1.35, 32.07], [-0.19, 5.38, 30.59], [-0.68, 2.61, 30.59], [-1.43, 0.27, 30.59], [-2.59, -1.34, 29.13], [-1.43, 3.9, 28.73], [-5.21, -0.44, 28.4], [-0.49, 5.92, 27.22], [-6.15, -2.46, 26.89], [-1.02, 3.19, 26.49], [-4.89, -0.94, 25.11], [-2.38, 5.23, 25.09], [-6.16, 1.24, 25.11], [-0.83, 3.28, 23.58], [-3.13, -0.79, 23.09], [-0.71, 6.05, 23.21], [-5.21, -0.72, 21.52], [-1.4, 3.54, 21.23], [-2.16, 5.99, 20.82]], "relaxed_positions_A": [[-2.1, 1.21, 7.04], [-4.2, 2.42, 7.9], [-4.2, 0.0, 8.75], [-2.1, 1.21, 9.61], [-4.2, 2.42, 10.47], [-4.2, 0.0, 11.32], [-2.1, 1.21, 12.18], [-4.2, 2.42, 13.04], [-4.2, 0.0, 13.89], [-2.1, 1.21, 14.77], [-4.2, 2.42, 15.63], [-4.18, 0.01, 16.48], [-2.1, 1.25, 17.33], [-4.19, 2.44, 18.38], [-4.12, -0.02, 19.03], [-2.03, 1.35, 19.91], [-4.2, -2.42, 7.04], [-6.3, -1.21, 7.9], [0.0, 0.0, 8.75], [-4.2, -2.42, 9.61], [-6.3, -1.21, 10.47], [0.0, 0.0, 11.32], [-4.2, -2.42, 12.18], [-6.3, -1.21, 13.04], [0.0, 0.0, 13.89], [-4.2, -2.42, 14.74], [-0.0, 2.43, 15.62], [-0.03, -0.02, 16.44], [-4.24, -2.43, 17.27], [0.03, 2.43, 18.47], [-0.11, -0.04, 18.9], [-4.15, -2.46, 19.78], [0.0, 4.85, 7.04], [-2.1, 6.06, 7.9], [-2.1, 3.63, 8.75], [0.0, 4.85, 9.61], [-2.1, 6.06, 10.47], [-2.1, 3.63, 11.32], [-6.3, 1.21, 12.18], [-2.1, 6.06, 13.04], [-2.1, 3.63, 13.89], [-6.3, 1.21, 14.78], [-2.1, -1.21, 15.61], [-2.1, 3.65, 16.46], [-6.27, 1.18, 17.34], [-2.12, -1.23, 18.19], [-2.09, 3.68, 18.95], [-6.27, 1.21, 19.94], [-1.6, 0.67, 35.78], [-5.23, 3.31, 36.17], [-2.87, 2.86, 36.08], [-4.06, 1.28, 34.7], [-6.01, -2.59, 34.34], [-3.51, 3.97, 33.91], [-2.02, 1.4, 32.74], [-4.5, 2.06, 32.45], [-5.68, -3.18, 32.08], [-3.27, 3.55, 30.6], [-3.77, 0.78, 30.61], [-4.51, -1.56, 30.61], [-5.67, -3.17, 29.15], [-4.51, 2.07, 28.74], [-2.0, 1.36, 28.41], [-3.57, 4.09, 27.23], [-2.93, -0.66, 26.9], [-4.1, 1.36, 26.5], [-1.67, 0.79, 25.22], [-5.22, 3.54, 25.05], [-2.88, 2.87, 24.91], [-4.27, 1.34, 23.38], [-5.81, -2.39, 23.21], [-3.37, 4.07, 22.72], [-1.79, 1.11, 22.28], [-4.16, 1.77, 20.79], [-5.63, 3.54, 21.25], [-4.75, -1.15, 35.78], [-2.08, 5.13, 36.17], [-6.02, 1.04, 36.08], [-0.91, 3.1, 34.7], [-2.86, -0.78, 34.34], [-0.36, 5.79, 33.91], [-5.17, -0.42, 32.74], [-1.35, 3.87, 32.45], [-2.53, -1.36, 32.08], [-0.12, 5.36, 30.6], [-0.62, 2.6, 30.61], [-1.36, 0.26, 30.61], [-2.53, -1.36, 29.15], [-1.36, 3.89, 28.74], [-5.15, -0.45, 28.41], [-0.42, 5.9, 27.23], [-6.08, -2.47, 26.9], [-0.95, 3.18, 26.5], [-4.84, -0.93, 25.1], [-2.31, 5.24, 25.1], [-6.1, 1.23, 25.09], [-0.8, 3.26, 23.56], [-3.1, -0.8, 23.12], [-0.66, 6.06, 23.18], [-5.07, -0.69, 21.51], [-1.28, 3.48, 21.21], [-2.17, 5.99, 20.82]], "largest_force_eV_per_A": 0.065}, "run_times": ["structure search with the learned potential PET-MAD and D3 (102 atoms): 273 s on 16 vCPUs (AMD EPYC).", "r²SCAN+rVV10 relaxation of a slab in our DFT code, 12 runs (48 to 102 atoms): 58 to 4,546 s each on 16 vCPUs (AMD EPYC, Intel Xeon).", "r²SCAN+rVV10 single point of a slab in our DFT code, 3 runs (102 atoms): 596 to 759 s each on 60 vCPUs (AMD EPYC, Intel Xeon).", "r²SCAN+rVV10 single point of a slab in our DFT code, 4 runs (48 to 54 atoms): 57 to 607 s each on 16 vCPUs (AMD EPYC)."]}